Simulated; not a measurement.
{"formula": "Pr2Te4O11", "space_group": "C2/c", "property": "relaxed structure and ground state", "method": {"name": "HSEsol", "program": "our DFT code", "in_general": "The crystal is relaxed with density functional theory in our DFT code, a plane-wave PAW code, using HSEsol, a hybrid of PBEsol with a quarter of exact exchange at short range, with spin. DFT starts from a learned potential's guess (PET-MAD or PET-OMat) where that lies near the starting structure, and from the starting structure too where the guess goes far. A few collinear magnetic orders are tried wherever a moment survives, and the relaxation keeps the starting symmetry unless such an order lowers it. All this is at 0 K, for perfectly ordered crystals, without zero-point energy, spin–orbit coupling, a Hubbard U or long-range dispersion forces. Here r²SCAN relaxes each crystal first and searches its magnetic orders. HSEsol then relaxes it again on a coarser k-mesh, and its energy is corrected to the usual mesh by the change that r²SCAN shows between the two. In HSE06, where we tested it, that leaves an error of about 2 meV per atom in an insulator, and up to 20 in a metal. Where both functionals give a crystal no moments and a gap of over 0.15 eV, and r²SCAN shows that the coarser mesh displaces its structure, that is corrected in the same way.", "caveats": ["Holding 4f in the core can leave false steps in formation energy against La and Lu, which keep it in the valence. We haven't measured them in HSEsol. A frozen 4f shell overstates the lanthanides' contraction. In our r²SCAN tests against measured cells, insulators' volumes were typically 2% too large with Pr or Nd and 1 to 2% too small with Dy to Tm, against 0.5% too large with Y, La or Lu.", "Pr's filled 4f level can really lie above the anions' bands, and narrow the gap greatly. Pr₂O₃'s measured optical gap is 3.9 eV (quoted by Boust et al., arXiv:2110.00400), while in our test HSE06 gave 5.3 with that shell frozen.", "HSEsol keeps HSE06's screening length, which HSE06's authors chose partly by its agreement with 13 solids' measured band gaps, and this crystal may have been among them.", "Our PAW files hold the 4f electrons of Pr in the core, as those of a trivalent ion, so its 4f moments and levels are left out unless a method treats that shell by name."]}, "notes": ["Pr is calculated as trivalent, with its 4f electrons held in the core, so their moment and levels are left out. Its PAW file is pslibrary's, regenerated by Quantum ESPRESSO 7.5's atomic code with an added f projector that was set by agreement with VASP."], "structure": {"cell": {"a": 12.569, "b": 5.231, "c": 16.273, "beta": 105.41}, "sites": [["Pr", "8f", 0.1177, 0.2456, 0.0378], ["Te", "8f", 0.1195, 0.2237, 0.7018], ["Te", "8f", 0.1311, 0.2184, 0.3717], ["O", "4e", 0, 0.6524, 0.25], ["O", "8f", 0.0249, 0.0926, 0.6015], ["O", "8f", 0.0728, 0.3786, 0.4519], ["O", "8f", 0.1475, 0.4521, 0.1722], ["O", "8f", 0.2073, 0.0382, 0.9424], ["O", "8f", 0.2521, 0.4283, 0.3714]], "relaxed_in": "HSEsol", "starting_structure": "a measured one from the Crystallography Open Database", "before_relaxation": {"space_group": "C2/c", "cell": {"a": 12.688, "b": 5.236, "c": 16.292, "beta": 106.05}, "sites": [["Pr", "8f", 0.1189, 0.2442, 0.0376], ["Te", "8f", 0.1198, 0.2296, 0.703], ["Te", "8f", 0.1295, 0.2224, 0.3714], ["O", "4e", 0, 0.6458, 0.25], ["O", "8f", 0.0266, 0.0948, 0.6014], ["O", "8f", 0.0724, 0.3795, 0.4528], ["O", "8f", 0.1476, 0.4453, 0.1727], ["O", "8f", 0.2068, 0.0394, 0.9422], ["O", "8f", 0.2495, 0.4336, 0.3703]]}}, "values": {"volume_Å3_per_atom": 15.17, "density_g_per_cm3": 6.24, "formation_energy_eV_per_atom": -1.877, "band_gap_eV": 4.66, "least_direct_gap_eV": 4.79, "magnetic_order_without_4f_moments": "none"}, "measured": ["Measured at an unlisted temperature: a = 12.688 Å, b = 5.236 Å, c = 16.292 Å and β = 106.05° (Ijjaali et al., Journal of Alloys and Compounds 354, 115, 2003; COD 1531569). The relaxed volume is 0.8% smaller. In the measured cell, the relaxed fractional coordinates put every atom within 0.05 Å of its measured place."], "notes_on_the_results": {"notes": ["Relaxed Pr₂Te₄O₁₁: space group C2/c, 34 atoms in the primitive cell, 15.17 Å³ per atom, 6.24 g/cm³", "Neighbours: Pr has 8 O at 2.38 to 2.61 Å. Te1 has 4 O (3 at 1.82 to 1.98 and 1 at 2.38 Å) [TeO₃ trigonal pyramid]. Te2 has 3 O (2 at 1.86 and 1 at 1.88 Å) [TeO₃ trigonal pyramid]. O1 has 2 Te at 1.98 Å (142° apart). O2, O3 and O5 have 1 Te at 1.86 to 1.88 Å and 2 Pr at 2.39 to 2.61 Å. O4 has 1 Te at 1.82 Å and 1 Pr at 2.38 Å. O6 has 2 Te at 1.88 and 2.38 Å and 1 Pr at 2.52 Å. The shortest Pr–Pr distance is 3.84 Å.", "Formation energy: −1.877 eV per atom, from double hcp Pr (space group P6_3/mmc), trigonal Te (space group P3_121) and O₂ molecules.", "Holding 4f in the core can leave false steps in formation energy against La and Lu, which keep it in the valence. We haven't measured them in HSEsol. A frozen 4f shell overstates the lanthanides' contraction. In our r²SCAN tests against measured cells, insulators' volumes were typically 2% too large with Pr or Nd and 1 to 2% too small with Dy to Tm, against 0.5% too large with Y, La or Lu. Pr's filled 4f level can really lie above the anions' bands, and narrow the gap greatly. Pr₂O₃'s measured optical gap is 3.9 eV (quoted by Boust et al., arXiv:2110.00400), while in our test HSE06 gave 5.3 with that shell frozen.", "Magnetism: no moments. Pr's 4f moment is left out, since its 4f electrons are held in the core.", "r²SCAN had relaxed the crystal to 15.74 Å³ per atom.", "Band gap (HSEsol): 4.66 eV, indirect, from Γ to a point near k = (0, 0.59, 0). The least direct gap is 4.79 eV, at a point near k = (1, 0.34, 0). On this structure r²SCAN's gap is 3.92 eV, and its least direct gap is 4.06 eV. Here k is in the reciprocal axes of the conventional cell."]}, "run_times": {"this_calculation": ["The learned potential PET-OMat, first guess at the structure, which DFT may not use (34 atoms): 18 s on 4 vCPUs (AMD EPYC).", "Our DFT code, r²SCAN single point, 3 runs (34 atoms): from 15 s (25 k-points, spin-polarised) to 28 s (98 k-points) on 16 vCPUs (AMD EPYC), summing to 58 s.", "Our DFT code, r²SCAN single point (34 atoms, 9 k-points): 13 s on 4 vCPUs (Intel Xeon).", "Our DFT code, r²SCAN relaxation (34 atoms, 25 k-points, 10 steps): 34 s on 16 vCPUs (AMD EPYC).", "Our DFT code, HSEsol relaxation (34 atoms, 9 k-points, 8 steps): 9.0 min on 16 vCPUs (AMD EPYC).", "Our DFT code, r²SCAN single point with band energies, 3 runs (34 atoms, 25 k-points): from 9 s (bands at 23 k-points) to 14 s (bands at 48 k-points) on 16 vCPUs (AMD EPYC), summing to 35 s.", "Our DFT code, HSEsol single point with band energies (34 atoms, 15 k-points, bands at 3 k-points): 5.9 min on 16 vCPUs (Intel Xeon).", "Together these used 4.6 vCPU-hours."]}}